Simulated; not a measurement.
{"formula": "Ba3Sn13", "space_group": "Amm2", "property": "Bader charges", "method": {"name": "r²SCAN, with Bader's analysis of the density", "program": "our DFT code", "known_error": "In our tests on over 100 crystals, our DFT code's and VASP's mean charges of an element differed by 0.01 e in the median, and by about 0.3 e at most, in perchlorates, where our DFT code's match a calculation with all the electrons."}, "notes": ["Sites are numbered by element in the order of the structure's list, and are given only where an element's atoms differ by 0.05 e or more.", "A Bader charge is not an oxidation state: in a salt it's usually smaller, and in an alloy it also counts how the atoms share the space.", "Our own script averages the atoms' charges, and gives any maximum of the density on a bond between two like atoms of a non-metal or metalloid to those atoms.", "Electrons between the atoms, as in an electride, count as an atom's unless the density has a maximum there.", "The values leave out spin–orbit coupling.", "The remaining notes are on the crystal's structure and ground state.", "r²SCAN puts grey tin, the reference for Sn, about 0.1 eV per atom too far below white tin, the metal (against the real difference in Mehl et al., arXiv:2010.07168). So a metal's formation energy can be about 0.1 eV too high for each Sn atom, as our fit to measured intermetallics also finds, with a wide scatter. That changes its energy above the hull only where elemental Sn is a competing phase."], "structure": {"cell": {"a": 10.964, "b": 7.331, "c": 12.687}, "sites": [["Ba", "2a", 0, 0, 0], ["Ba", "4c", 0.2503, 0, 0.338], ["Sn", "2a", 0, 0, 0.5294], ["Sn", "2b", 0.5, 0, 0.0827], ["Sn", "2b", 0.5, 0, 0.5393], ["Sn", "4c", 0.2512, 0, 0.8095], ["Sn", "4d", 0, 0.2078, 0.7351], ["Sn", "4e", 0.5, 0.2056, 0.7581], ["Sn", "8f", 0.2552, 0.215, 0.5988]], "relaxed_in": "r²SCAN", "starting_structure": "a calculated one from the Alexandria database"}, "values": {"mean_charges_e": {"Ba": 1.23, "Sn": -0.28}, "charges_of_unlike_sites_e": {"Sn1": -0.44, "Sn2": 0.11, "Sn3": -0.22, "Sn4": -0.29, "Sn5": -0.41, "Sn6": -0.24, "Sn7": -0.31}, "mean_basin_volumes_Å3": {"Ba": 28.7, "Sn": 32.6}}, "ground_state": {"method": "r²SCAN", "program": "our DFT code", "energy_above_hull_meV_per_atom": 108, "magnetic_order": "none"}, "run_times": {"this_property": ["Our DFT code, r²SCAN single point with Bader charges (16 atoms, 180 k-points): 27 s on 16 vCPUs (Intel Xeon)."]}}